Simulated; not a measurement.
{"formula": "SrCaRu2O8", "space_group": "P-3m1", "property": "a calculation that gave no result", "of": {"calculation": "magnetocrystalline anisotropy", "settings": {"functional": "r2SCAN", "self-consistent": false}}, "method": {"name": "magnetocrystalline anisotropy, for the crystal as relaxed in r²SCAN", "program": "dft"}, "notes": ["The remaining notes are on the crystal's structure and ground state.", "r²SCAN can choose the wrong magnetic order, or give one to a crystal that really has none."], "caution": "The crystal's structure or ground state is in some doubt; see the notes after the results.", "structure": {"cell": {"a": 5.808, "c": 7.255}, "sites": [["Sr", "1a", 0, 0, 0], ["Ca", "1b", 0, 0, 0.5], ["Ru", "2d", "1/3", "2/3", 0.2065], ["O", "2d", "1/3", "2/3", 0.9658], ["O", "6i", 0.1643, 0.8357, 0.2762]], "relaxed_in": "r²SCAN", "starting_structure": "a calculated one from the Alexandria database"}, "ground_state": {"method": "r²SCAN", "program": "dft", "energy_above_hull_meV_per_atom": 104, "magnetic_order": "antiferromagnetic"}, "notes_on_the_results": {"notes": ["The anisotropy is not settled, since second variation couldn't be solved, and self-consistent runs alone aren't made for an order of so low a symmetry. The finest k-mesh has 24 points, with a smearing of 0.05 eV.", "The remaining notes are on the crystal's structure and ground state.", "Without a U, the gap in r²SCAN of a compound with moments on an open d shell can be several times too narrow.", "The ground state leaves out spin–orbit coupling, which is strong on Ru, and can change or remove the moments, and with them the order and any gap."]}, "run_times": {"this_calculation": ["r²SCAN single point with force-theorem magnetic anisotropy, stopped by an error (24 atoms, 24 k-points, spin-polarised): 52 s on 16 vCPUs (AMD EPYC).", "r²SCAN single point (24 atoms, 24 k-points, spin-polarised): 67 s on 4 vCPUs (AMD EPYC).", "pymatgen, Ewald sums of magnetic dipoles: 1 s on 4 vCPUs (AMD EPYC).", "Together these used 18 vCPU-minutes."]}}